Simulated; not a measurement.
{"formula": "Rb5(HF2)F4·2H2O", "space_group": "Pccn", "property": "band gap", "method": {"name": "HSE06, without phonons or spin–orbit coupling, but for the values that name the coupling", "program": "dft"}, "structure": {"cell": {"a": 11.864, "b": 13.443, "c": 7.05}, "sites": [["Rb", "4c", 0.25, 0.25, 0.1838], ["Rb", "8e", 0.0486, 0.6645, 0.1385], ["Rb", "8e", 0.1588, 0.5171, 0.6067], ["O", "8e", 0.0626, 0.0466, 0.7197], ["H", "4d", 0.25, 0.75, 0.3668], ["H", "8e", 0.0631, 0.0995, 0.8183], ["H", "8e", 0.1079, 0.0698, 0.6094], ["F", "8e", 0.0478, 0.1664, 0.002], ["F", "8e", 0.1757, 0.1021, 0.4307], ["F", "8e", 0.2348, 0.6666, 0.8655]], "relaxed_in": "r²SCAN", "starting_structure": "a calculated one from the Materials Project"}, "values": {"band_gap_eV": 7.53, "gap_type": "direct", "valence_top_at": "Γ", "conduction_bottom_at": "Γ", "least_direct_gap_eV": 7.53, "band_gap_with_spin_orbit_eV": 7.53}, "ground_state": {"method": "r²SCAN", "program": "dft", "energy_above_hull_meV_per_atom": 0, "band_gap_eV": 6.33, "magnetic_order": "none"}, "notes_on_the_results": {"notes": ["Spin–orbit coupling doesn't change the gap in r²SCAN on this structure, and so is taken not to change HSE06's."], "on_the_method": {"known_error": "In our tests on 19 crystals other than halides to which it gave over 6 eV, HSE06 missed the measured gap, mostly an edge of absorption, by 0.65 eV on average, and was usually too narrow."}}, "run_times": {"this_property": ["HSE06 single point with band energies (72 atoms, 4 k-points, bands at 6 k-points): 51 s on 32 vCPUs (AMD EPYC).", "r²SCAN+SOC single point with band energies (72 atoms, 8 k-points, with a search for the band edges over many further k-points): 71 s on 16 vCPUs (AMD EPYC).", "Together these used 46 vCPU-minutes.", "Of these, the runs added for a study of the band edges with spin–orbit coupling (methods run: r²SCAN+SOC) used 19 vCPU-minutes.", "A calculation may also rest on runs that weren't added for it."]}}